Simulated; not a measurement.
{"formula": "CaRhPtGe2", "space_group": "I-4m2", "property": "electric field gradients and quadrupole couplings", "method": {"name": "r²SCAN", "program": "dft", "known_error": "These runs use's own PAW data, which differ from the ground state's."}, "notes": ["The gradients are for atoms at rest. Vzz is the tensor's principal value of largest size. A coupling is the size of eQVzz/h, for the isotope's tabulated quadrupole moment Q (Stone, IAEA, INDC(NDS)-0833, 2021).", "Spin–orbit coupling is left out, which can move the gradients at and beside Pt. In our tests it moved some heavy elements' by next to nothing, and Bi's in Bi₂Se₃ by over half.", "We haven't compared a gradient at Pt with measurement, so the known error doesn't cover it."], "caution": "Some of these results are doubtful; see the notes after them.", "values": {"sites": {"Ca": {"Vzz_1e21_V_per_m2": -1.08, "asymmetry": 0.0, "isotope": "43Ca", "quadrupole_coupling_size_MHz": 1.07, "highest_NQR_line_MHz": 0.229}, "Rh": {"Vzz_1e21_V_per_m2": -2.92, "asymmetry": 0.0}, "Pt": {"Vzz_1e21_V_per_m2": 0.22, "asymmetry": 0.0, "Vzz_axis": "along c"}, "Ge": {"Vzz_1e21_V_per_m2": 2.79, "asymmetry": 0.96, "isotope": "73Ge", "quadrupole_coupling_size_MHz": 13.2, "highest_NQR_line_MHz": 2.03}}}, "structure": {"cell": {"a": 4.142, "c": 10.557}, "sites": [["Ca", "2a", 0, 0, 0], ["Rh", "2c", 0, 0.5, 0.25], ["Pt", "2d", 0, 0.5, 0.75], ["Ge", "4e", 0, 0, 0.379]], "relaxed_in": "r²SCAN", "starting_structure": "a calculated one from the Alexandria database"}, "ground_state": {"method": "r²SCAN", "program": "dft", "energy_above_hull_meV_per_atom": 36, "magnetic_order": "none"}, "notes_on_the_results": {"notes": ["At Pt, a coarser mesh of k-points changes the gradient by 13%.", "By Löwdin's projections in the DFT code, Pt's d orbitals hold 8.97 electrons, and dxy + dx²−y² − (dxz + dyz)/2 − dz² is −0.06, with z along the axis of Vzz. These counts move charge from anions to cations, so they compare only between sites with like neighbours, and to about 0.03 electron. A positive imbalance makes Vzz more positive, but uneven p orbitals, which aren't counted, often outweigh it.", "The gradient at Pt is what is left of large parts that cancel.", "At Ca, Rh and Ge, a coarser mesh of k-points may change the gradient by up to a quarter, or by 0.04 × 10²¹ V/m² where it is small.", "Where the asymmetry is near 1, Vzz's sign and axis say little."]}, "run_times": {"this_property": ["r²SCAN single point with electric field gradients (5 atoms, 4,608 k-points): 2.8 min on 4 vCPUs (Intel Xeon).", "r²SCAN single point with electric field gradients on a coarser k-mesh as a check (5 atoms, 2,025 k-points): 32 s on 4 vCPUs (Intel Xeon).", "r²SCAN single point (5 atoms, 972 k-points): 23 s on 4 vCPUs (AMD EPYC).", "Together these used 15 vCPU-minutes."]}}